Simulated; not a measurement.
{"formula": "Mg2NiRuAs2", "space_group": "Ibam", "property": "plasma frequency and Fermi velocity", "method": {"name": "r²SCAN", "program": "The DFT code and BoltzTraP2 26.3.1", "known_error": "In our tests on 28 metals, its plasma frequencies missed the measured ones by 13% in the median and were mostly too high, most of all in the magnets Fe and FeSn, at 1.7 and 2.6 times the measured."}, "notes": ["BoltzTraP2 interpolated the bands from 1173 irreducible k-points. The sums over the Fermi surface are at 300 K, without spin–orbit coupling. The plasma frequency is Drude's, unscreened. All electrons are taken to have one mean free path λ, which isn't calculated. Correlations that make electrons heavier are left out."], "values": {"plasma_frequency_eV": 2.83, "rms_fermi_velocity_1e5_m_per_s": 3.1, "resistivity_times_mean_free_path_1e-16_ohm_m2": 21.2, "lowest_plasma_frequency_eV": 2.74, "highest_plasma_frequency_eV": 2.97, "resistivity_times_mean_free_path_along_best_axis_1e-16_ohm_m2": 19.1, "resistivity_times_mean_free_path_along_worst_axis_1e-16_ohm_m2": 23.6}, "structure": {"cell": {"a": 5.561, "b": 12.048, "c": 5.811}, "sites": [["Mg", "8j", 0.2485, 0.1569, 0], ["Ni", "4a", 0, 0, 0.25], ["Ru", "4b", 0.5, 0, 0.25], ["As", "8j", 0.2422, 0.881, 0]], "relaxed_in": "r²SCAN", "starting_structure": "a calculated one from the Alexandria database"}, "ground_state": {"method": "r²SCAN", "program": "dft", "energy_above_hull_meV_per_atom": 65, "magnetic_order": "none"}, "notes_on_the_results": {"notes": ["The plasma frequency is 2.97 eV along c, 2.78 along b and 2.74 along a, with a root mean square of 2.83. On their own k-mesh, these sums have 0.52 states per eV and atom at the Fermi level.", "The resistivity times λ is 19.1 × 10⁻¹⁶ Ω m² along c, 21.2 along b and 23.6 along a, with a harmonic mean of 21.2."]}, "run_times": {"this_property": ["r²SCAN single point with band energies, 7 runs (12 atoms, 245 k-points): from 8 s (bands at 77 k-points) to 61 s (bands at 1,173 k-points) on 16 vCPUs (AMD EPYC), summing to 3.0 min.", "BoltzTraP2, band interpolation and Boltzmann transport, 4 runs (12 atoms): from 3 s (5 bands, 77 irreducible k-points) to 7 s (6 bands, 1,173 irreducible k-points) on 4 vCPUs (Intel Xeon), summing to 17 s.", "Together these used 50 vCPU-minutes."]}}